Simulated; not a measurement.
{"formula": "Rb3NaU2Se6", "space_group": "C2/m", "property": "electric field gradients and quadrupole couplings", "method": {"name": "r²SCAN+rVV10", "program": "dft", "known_error": "In our tests on 74 crystals, none a known magnet or with a U, 83 quadrupole couplings lay typically 10% from the measured ones, but small ones can be far off, and in four salts with nearly degenerate d orbitals Fe's Mössbauer splittings were mostly 1.6 to 3 times too large."}, "notes": ["The gradients are for atoms at rest. Vzz is the tensor's principal value of largest size. A coupling is the size of eQVzz/h, for the isotope's tabulated quadrupole moment Q (Stone, IAEA, INDC(NDS)-0833, 2021). A site's number counts its element's sites in the structure's order.", "Spin–orbit coupling is left out, which can move the gradients at and beside U. In our tests it moved some heavy elements' by next to nothing, and Bi's in Bi₂Se₃ by over half.", "The gradients are those of the magnetic state, whose order, uneven filling of the orbitals or slight distortion can give a site a gradient or an asymmetry that the structure's symmetry forbids. Where it makes a site's atoms differ, the largest is given. An NQR line leaves out the hyperfine field of that order, which would split it.", "The remaining notes are on the crystal's structure and ground state.", "A partly filled 5f shell has several states in r²SCAN, and a calculation can end in one that is up to 0.1 eV per atom above the lowest, with another gap and another ranking of the magnetic orders.", "The ground state's moments on uranium are the spins alone, without the orbital moments that spin–orbit coupling brings. The real moments on uranium, and their order, may be quite different, or they may vanish.", "r²SCAN puts the filled 5f levels of uranium too high and the empty ones too low, which can close a gap, and then makes its magnetic order unreliable.", "The ground state's two gaps alone don't show whether spin–orbit coupling has inverted the bands.", "r²SCAN+rVV10 can give a metal moments that are too large, or that the real one lacks, and can choose the wrong order."], "caution": "The crystal's structure or ground state is in some doubt; see the notes after the results.", "structure": {"cell": {"a": 7.403, "b": 12.808, "c": 8.23, "beta": 107.27}, "sites": [["Rb", "2a", 0, 0, 0], ["Rb", "4g", 0, 0.3436, 0], ["Na", "2d", 0, 0.5, 0.5], ["U", "4h", 0, 0.1675, 0.5], ["Se", "4i", 0.2104, 0, 0.695], ["Se", "8j", 0.2453, 0.3214, 0.7006]], "relaxed_in": "r²SCAN+rVV10", "starting_structure": "a calculated one from the Alexandria database"}, "values": {"sites": {"Rb1": {"Vzz_1e21_V_per_m2": -6.12, "asymmetry": 0.14, "isotope": "87Rb", "quadrupole_coupling_size_MHz": 19.8, "highest_NQR_line_MHz": 9.91}, "Rb2": {"Vzz_1e21_V_per_m2": -5.48, "asymmetry": 0.03, "isotope": "87Rb", "quadrupole_coupling_size_MHz": 17.7, "highest_NQR_line_MHz": 8.84}, "Na": {"Vzz_1e21_V_per_m2": 0.3, "asymmetry": 0.37, "Vzz_axis": "at 67° to its shortest bond (to Se)", "isotope": "23Na", "quadrupole_coupling_size_MHz": 0.751, "highest_NQR_line_MHz": 0.384}, "U": {"Vzz_1e21_V_per_m2": null}, "Se1": {"Vzz_1e21_V_per_m2": 1.49, "asymmetry": 0.13}, "Se2": {"Vzz_1e21_V_per_m2": 1.08, "asymmetry": 0.24}}}, "ground_state": {"method": "r²SCAN+rVV10", "program": "dft", "energy_above_hull_meV_per_atom": 0, "magnetic_order": "ferromagnetic"}, "notes_on_the_results": {"notes": ["In 10²¹ V/m², Vzz comes out as −1.14 (asymmetry 0.34) at U. That isn't given as a value, since the f shell may be partly filled, and this calculation can't be relied on for which of its orbitals are filled.", "At Rb1, Rb2, Se1 and Se2, a coarser mesh of k-points may change the gradient by up to a quarter, or by 0.04 × 10²¹ V/m² where it is small.", "The remaining notes are on the crystal's structure and ground state.", "The gap depends on the magnetic order: on the k-points of the final runs in r²SCAN+rVV10, an order with opposed spins at +18.9 meV per U has a gap of about 0.4 eV, where the given order has none.", "The ground state's bands, in r²SCAN+rVV10, touch or overlap only slightly, and that functional can close a real gap."]}, "run_times": {"this_property": ["r²SCAN+rVV10 single point with electric field gradients, 2 runs (12 atoms, spin-polarised): 1.8 min (240 k-points) and 3.9 min (567 k-points) on 16 vCPUs (Intel Xeon)."]}}